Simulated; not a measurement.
{"formula": "HgS", "space_group": "P6_3mc", "property": "optical response and colour of a metal", "method": {"name": "r²SCAN+rVV10", "program": "dft", "known_error": "In our tests on 21 metals, its reflectance near 633 nm missed the measured one by 4 percentage points in the median, but by 19 to 28 in copper, TiN and AuAl₂, and in an earlier test by 38 in VN."}, "notes": ["The spectrum is that of independent particles, without local fields or spin–orbit coupling. The free electrons' damping isn't calculated, but taken as 0.1 eV. The transitions between bands are smeared by 0.1 eV, and their lifetimes, which would smooth peaks and dips, are left out.", "A reflectance is a flat surface's at normal incidence, and the colour is that of its mirror reflection in daylight. They and ε are means over polarisations. The film is free-standing and has that mean ε, and the sunlight is AM1.5G. The sphere is far smaller than the wavelength, and a value for a range is a mean over photon energy."], "caution": "Some of these results are doubtful; see the notes after them.", "values": {"unscreened_plasma_energy_of_free_electrons_eV": null, "polarisation_of_plasmon_and_onset": "none, as they are those of the mean ε", "lowest_plasmon_eV": null, "interband_onset_eV": null, "reflectance_percent": {"450 nm": 27, "550 nm": 25, "633 nm": 24, "650 nm": 24}, "permittivity_at_633_nm": {"ε1": 7.8, "ε2": 2.8}, "interband_ε2": {"0.5 eV": 3.4, "0.75 eV": 3.1, "1 eV": 2.9, "1.25 eV": 2.8, "1.5 eV": 2.8, "2 eV": 2.9, "3 eV": 4.6, "5 eV": 5.1}, "colour_CIELAB": {"L*": 57, "a*": 0, "b*": -3, "C*": 3}, "sunlight_absorbed_by_an_opaque_piece_percent": 75, "daylight_through_a_10_nm_film_percent": 65, "width_of_hyperbolic_range_eV": 0.0, "absorption_of_a_small_sphere_in_water_um2_per_um3": {"400 to 700 nm": 6.7, "700 to 1350 nm": 2.9}, "mean_interband_ε2_from_800_to_2500_nm": 3.0}, "structure": {"cell": {"a": 4.17, "c": 6.805}, "sites": [["Hg", "2b", "1/3", "2/3", 0], ["S", "2b", "1/3", "2/3", 0.3762]], "relaxed_in": "r²SCAN+rVV10", "starting_structure": "a calculated one from the Open Quantum Materials Database"}, "ground_state": {"method": "r²SCAN+rVV10", "program": "dft", "energy_above_hull_meV_per_atom": 44, "magnetic_order": "none"}, "notes_on_the_results": {"notes": ["In this method it is a semimetal, whose few free carriers depend on how the Fermi level is smeared. Their plasma energy comes out about 0.1 eV (0.2 across c and 0.1 along c), which is too rough to count as a value, and the plasmon gets none either.", "Up to 8 eV, the mean ε₂ of the transitions between bands has local peaks of 7.4 at 3.8 eV and 11 at 6.7 eV. It is already over 1 at 0.3 eV, the lowest energy that is looked at, so no onset is given.", "The absorption of a small sphere of it in water has no strong, clear peak between 0.5 and 5 eV, but rises to 49 μm² per μm³ by 5 eV. The sphere's plasmon needs ε₁ near −3.5 and a small ε₂.", "From 7.68 eV to 8 eV, the highest that is looked at, ε₁ is negative for one polarisation and positive for another, and that is the widest of several such stretches. But to count as hyperbolic it has to be larger in size than ε₂ in both, and no such range is 0.05 eV wide. Within that stretch it comes nearest at 7.99 eV, where ε is −0.67 + 6.1i across c and 1.5 + 6.5i along c.", "The remaining notes are on the crystal's structure and ground state.", "The crystal lies 44 meV per atom above another structure of this formula, a measured one (COD 9012082) in space group P3_221.", "The ground state's bands, in r²SCAN+rVV10, touch or overlap only slightly, and that functional can close a real gap."]}, "run_times": {"this_property": ["r²SCAN+rVV10 single point with independent-particle optics (4 atoms, 847 k-points, 29 empty bands): 15 min on 4 vCPUs (AMD EPYC)."]}}